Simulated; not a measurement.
{"formula": "AgNbF6", "space_group": "P-31c", "property": "elastic stiffness", "method": {"name": "r²SCAN, from the stresses under strains of about 1% with the atoms relaxed, at 0 K", "program": "dft", "known_error": "In our tests of r²SCAN on semiconductors and insulators without moments, the bulk modulus was typically 6% from the measured one (167 crystals), and the shear modulus 4%, mostly too high (57)."}, "notes": ["The constants are the independent ones, in Voigt's notation, with x along a and y in the plane of a and b.", "The first three moduli are a polycrystal's, as Hill's means of Reuss's and Voigt's bounds, and they give the sound speeds and the Debye temperature. The hydrostatic bulk modulus is a single crystal's, in the limit of zero pressure. The minimum conductivity is Cahill's estimate of what vibrations alone would carry in the same solid fully disordered, at high temperature, and isn't the crystal's.", "An elastically stable crystal can still have unstable vibrations.", "The remaining notes are on the crystal's structure and ground state.", "r²SCAN puts Cu's and Ag's filled d levels too high, so such a compound's gap is typically 1 to 2 eV too narrow, and can close."], "caution": "Some of these results are doubtful; see the notes after them.", "values": {"bulk_modulus_GPa": 9.8, "shear_modulus_GPa": 4.7, "young_modulus_GPa": 12.3, "poisson_ratio": 0.29, "elastically_stable": true, "elastic_constants_GPa": {"C11": 12.9, "C12": 5.3, "C13": 9.6, "C33": 20.5, "C44": 10.5, "C15": -4.2}, "density_g_per_cm3": 4.03, "hydrostatic_bulk_modulus_GPa": 9.1, "bulk_modulus_bounds_GPa": [9.1, 10.6], "shear_modulus_bounds_GPa": [3.1, 6.4], "universal_anisotropy_index": 5.6, "bulk_over_shear_modulus": 2.07, "young_moduli_along_x_y_z_GPa": [5.8, 5.8, 10.4], "linear_compressibilities_along_x_y_z_per_TPa": [57.7, 57.7, -5.3], "longitudinal_sound_speed_km_per_s": 2.0, "transverse_sound_speed_km_per_s": 1.09, "mean_sound_speed_km_per_s": 1.21, "debye_temperature_K": 142, "minimum_lattice_thermal_conductivity_W_per_m_K": 0.36}, "structure": {"cell": {"a": 5.286, "c": 10.73}, "sites": [["Ag", "2c", "1/3", "2/3", 0.25], ["Nb", "2b", 0, 0, 0], ["F", "12i", 0.004, 0.295, 0.1037]], "relaxed_in": "r²SCAN", "starting_structure": "a calculated one from the Alexandria database"}, "ground_state": {"method": "r²SCAN", "program": "dft", "energy_above_hull_meV_per_atom": 6, "magnetic_order": "none"}, "notes_on_the_results": {"notes": ["The crystal is so anisotropic that its polycrystal's shear modulus, and what follows from that, is only a rough guide.", "The remaining notes are on the crystal's structure and ground state.", "The crystal lies 6 meV per atom above another structure of this formula, one from the Materials Project in space group P4_2/mcm."]}, "run_times": {"this_property": ["r²SCAN relaxation in a fixed cell for the elastic constants, 5 runs (16 atoms, 75 k-points): from 6 s (1 step) to 17 s (5 steps) on 16 vCPUs (AMD EPYC), summing to 59 s."]}}